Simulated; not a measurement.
{"formula": "PbWO4", "space_group": "I4_1/a", "property": "relaxed structure and ground state", "method": {"name": "r²SCAN+rVV10", "program": "dft", "spin_orbit_shift_from": {"band gap": "r²SCAN+rVV10+SOC", "formation energy": "r²SCAN+rVV10+SOC"}, "in_general": "The crystal is relaxed with density functional theory in a plane-wave PAW code, using r²SCAN+rVV10, with spin. That is r²SCAN, a meta-GGA functional, with the nonlocal rVV10 term for dispersion forces. DFT starts from a learned potential's guess (PET-MAD or PET-OMat) where that lies near the starting structure, and from the starting structure too where the guess goes far. A few collinear magnetic orders are tried wherever a moment survives, and the relaxation keeps the starting symmetry unless such an order lowers it. All this is at 0 K, for perfectly ordered crystals, without zero-point energy, spin–orbit coupling or a Hubbard U."}, "structure": {"origin_choice": 2, "cell": {"a": 5.454, "c": 11.924}, "sites": [["Pb", "4a", 0, 0.25, 0.125], ["W", "4b", 0, 0.25, 0.625], ["O", "16f", 0.1441, 0.0185, 0.7081]], "relaxed_in": "r²SCAN+rVV10", "starting_structure": "a measured one from the Crystallography Open Database", "before_relaxation": {"space_group": "I4_1/a", "origin_choice": 2, "cell": {"a": 5.432, "c": 12.048}, "sites": [["Pb", "4a", 0, 0.25, 0.125], ["W", "4b", 0, 0.25, 0.625], ["O", "16f", 0.1416, 0.0158, 0.7092]]}}, "values": {"volume_Å3_per_atom": 14.78, "density_g_per_cm3": 8.52, "formation_energy_eV_per_atom": -2.109, "cohesive_energy_eV_per_atom": 5.92, "band_gap_eV": 3.54, "least_direct_gap_eV": 3.67, "formation_energy_with_spin_orbit_eV_per_atom": -2.039, "band_gap_with_spin_orbit_eV": 3.31, "magnetic_order": "none"}, "measured": ["Measured at 290 K: a = 5.432 Å and c = 12.048 Å (Chipaux et al., Journal of Alloys and Compounds, 2001; COD 9009813). The relaxed volume is 0.2% smaller. In the measured cell, the relaxed fractional coordinates put every atom within 0.03 Å of its measured place."], "notes_on_the_results": {"notes": ["Relaxed PbWO₄: space group I4_1/a, 12 atoms in the primitive cell, 14.78 Å³ per atom, 8.52 g/cm³", "Neighbours: Pb has 8 O (4 at 2.59 and 4 at 2.63 Å) [PbO₈ triangular dodecahedron]. W has 4 O at 1.79 Å [WO₄ tetrahedron]. O has 1 W at 1.79 Å and 2 Pb at 2.59 and 2.63 Å. The shortest Pb–W distance is 3.86 Å.", "Formation energy: −2.109 eV per atom, from fcc Pb (space group Fm-3m), bcc W (space group Im-3m) and O₂ molecules.", "Magnetism: no moments survive from a start with parallel spins.", "Band gap (r²SCAN+rVV10): 3.54 eV, indirect, from a point near k = (0.34, 0.4, 0) to a point near k = (0.48, 0.01, 0). The least direct gap is 3.67 eV, at a point near k = (0.47, 0, 0). Here k is in the reciprocal axes of the conventional cell.", "Band gap in r²SCAN+rVV10, with spin–orbit coupling: 3.31 eV, against 3.54 eV without it. With it the least direct gap is 3.44 eV.", "In r²SCAN+rVV10 the coupling raises the formation energy by 0.070 eV per atom, to −2.039."]}, "run_times": {"this_calculation": ["r²SCAN+rVV10 single point, 2 runs (12 atoms): 6 s (32 k-points) and 17 s (75 k-points, spin-polarised) on 4 vCPUs.", "r²SCAN+rVV10 relaxation, 2 runs (12 atoms): 16 s (200 k-points, 2 steps) and 86 s (75 k-points, 10 steps) on 16 vCPUs (Intel Xeon).", "r²SCAN+rVV10 single point with band energies, 3 runs (12 atoms, 75 k-points): from 9 s (bands at 15 k-points) to 30 s (bands at 51 k-points) on 4 vCPUs (Intel Xeon), summing to 49 s.", "r²SCAN+rVV10+SOC single point with band energies, 2 runs (12 atoms, 32 k-points): 10 s (bands at 11 k-points) and 1.7 min (with a search for the band edges over many further k-points) on 16 vCPUs (AMD EPYC).", "Together these used 62 vCPU-minutes."]}}